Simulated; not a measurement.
{"formula": "RbCoNbS3", "space_group": "P2_1/m", "property": "magnetic ground state among collinear orders", "method": {"name": "r²SCAN", "program": "dft", "known_error": "On metals of V to Ni other than oxides and halides in our tests, it told rightly whether a magnet has a net moment or is an antiferromagnet in 82 of 96, made strong magnets' net moments 14% too large on average, and gave moments to 13 of 22 that have no magnetic order. Its competing phases and elements may have used any of our builds. Put on one zero, their energies agreed within 0.13 meV per atom in nine of ten, but about one magnetic run in fifty ended in another state."}, "notes": ["The moments are spins alone, and a site's is that within a sphere whose radius is about 0.4 of its atom's shortest bond.", "A label such as S3 counts that element's sites, in the structure's order.", "Plain r²SCAN's moments in the antiferromagnetic metals that we tested were about right where the measured ones are large, but 1 to 2 μB too high where those are about 2 μB or less. Plain r²SCAN also gives moments, small or large, to many metals that have no magnetic order.", "r²SCAN puts the magnetic metals Cr, Fe and Co too low in energy beside many of their compounds, so this crystal's energy above the hull may be too high."], "caution": "Some of these results are doubtful; see the notes after them.", "values": {"magnetic_order": "antiferromagnetic", "kind_of_order_is_decided_in_this_method": true, "net_moment_μB_per_formula_unit": 0.0, "site_moments_μB": {"Co": [1.6, -1.6], "Nb": [0.4, -0.4], "S3": [0.08, -0.08]}, "list_of_orders": [{"order": "the ground state's order (spins opposed in none of the Co–Co pairs at 2.60 Å, all at 7.91 Å and all at 8.32 Å)", "energy_meV_per_magnetic_atom": -4.5}, {"order": "spins opposed in none of the Co–Co pairs at 2.60 Å, all at 7.91 Å and none at 8.32 Å", "energy_meV_per_magnetic_atom": -4.4}, {"order": "parallel spins on Co with Nb opposed", "energy_meV_per_magnetic_atom": 0}, {"order": "spins opposed in none of the Co–Co pairs at 2.60 Å, none at 7.91 Å and all at 8.32 Å", "energy_meV_per_magnetic_atom": 0.2}, {"order": "spins opposed in all of the Co–Co pairs at 2.60 Å, all at 7.91 Å and all at 8.32 Å", "energy_meV_per_magnetic_atom": 147}]}, "structure": {"cell": {"a": 8.702, "b": 3.56, "c": 9.372, "beta": 116.22}, "sites": [["Rb", "2e", 0.2387, 0.25, 0.2554], ["Co", "2e", 0.0856, 0.25, 0.6074], ["Nb", "2e", 0.6984, 0.25, 0.1711], ["S", "2e", 0.1192, 0.25, 0.858], ["S", "2e", 0.5261, 0.25, 0.8624], ["S", "2e", 0.7902, 0.25, 0.4549]], "relaxed_in": "r²SCAN", "starting_structure": "a calculated one from the Alexandria database"}, "ground_state": {"method": "r²SCAN", "program": "dft", "energy_above_hull_meV_per_atom": 30}, "notes_on_the_results": {"notes": ["By their coarse meshes of k-points, the list's energies can be several meV off.", "Spins are parallel out to 7.12 Å, and opposed in all of the Co–Co pairs at 7.90 Å and in all at 8.32 Å. The spins form (001) layers 1.8 to 6.6 Å apart, two up and two down.", "This is the lowest state found from 17 collinear starts. The list's distances and energies, per Co, are from rougher runs with fewer k-points, on the structure relaxed from parallel spins. With the two compared states relaxed and with the full k-points, this state lies 4.3 meV per Co below the state whose large Co spins are parallel. The list leaves out further states, from +32 up.", "The ground state's bands, in r²SCAN, touch or overlap only slightly, and that functional can close a real gap."]}}